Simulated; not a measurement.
{"formula": "ZnCoCr4O8", "space_group": "F-43m", "property": "electronic permittivity and Born charges", "method": {"name": "HSE06 perturbation theory, with the ions held, on the structure from r²SCAN+U (U = 2.3 eV on Co and 1 eV on Cr), in its magnetic order and averaged over that order's domains", "program": "dft", "known_error": "In our tests of HSE06 on 15 magnetic insulators, beside four in which it gave no value or didn't finish, the electronic permittivity was typically 6% from the measured one, and no crystal's mean error was much over 10%, except in two compounds of Eu, whose values were 20 and 51% too high."}, "notes": ["The indices and the reflectance, at normal incidence, hold well below the gap and above the vibrations, and the polarisability is by Clausius and Mossotti's relation.", "Tensors have x along a and y in the plane of a and b, and a Born tensor is that of the atom at its site's listed position, with a row for each direction of the field. An element's sites are numbered in the structure's order.", "The structure's stability wasn't tested in HSE06.", "The remaining notes are on the crystal's structure and ground state.", "In our tests on oxides, the gap in r²SCAN with a U missed measured ones by 0.5 eV on average, and was about as often too wide as too narrow.", "r²SCAN+U can choose the wrong magnetic order, or give one to a crystal that really has none."], "caution": "The crystal's structure or ground state is in some doubt; see the notes after the results.", "structure": {"cell": {"a": 8.339}, "sites": [["Zn", "4a", 0, 0, 0], ["Co", "4c", 0.25, 0.25, 0.25], ["Cr", "16e", 0.625, 0.625, 0.625], ["O", "16e", 0.3867, 0.3867, 0.3867], ["O", "16e", 0.8639, 0.8639, 0.8639]], "relaxed_in": "r²SCAN+U (U = 2.3 eV on Co and 1 eV on Cr)", "starting_structure": "a calculated one from the Materials Project"}, "values": {"electronic_permittivity": 4.51, "refractive_index": 2.12, "principal_refractive_indices": [2.125, 2.125, 2.125], "birefringence": 0.0, "reflectance_below_the_gap": 0.13, "electronic_polarisability_Å3_per_formula_unit": 18.7, "electronic_permittivity_tensor": [[4.51, 0, 0], [0, 4.51, 0], [0, 0, 4.51]], "born_charges_e": [{"site": "Zn", "mean": 2.32}, {"site": "Co", "mean": 2.34}, {"site": "Cr", "mean": 3.03, "tensor": [[3.03, 0.55, 0.55], [0.55, 3.03, 0.55], [0.55, 0.55, 3.03]]}, {"site": "O1", "mean": -2.1, "tensor": [[-2.1, -0.03, -0.03], [-0.03, -2.1, -0.03], [-0.03, -0.03, -2.1]]}, {"site": "O2", "mean": -2.09, "tensor": [[-2.09, 0.01, 0.01], [0.01, -2.09, 0.01], [0.01, 0.01, -2.09]]}]}, "ground_state": {"method": "r²SCAN+U", "program": "dft", "energy_above_hull_meV_per_atom": 1, "magnetic_order": "antiferromagnetic", "kind_of_order_is_decided_in_this_method": false}, "notes_on_the_results": {"notes": ["The remaining notes are on the crystal's structure and ground state.", "The magnetic order is undecided, since the lowest states are too close to rank with confidence.", "The gap depends on the order: in r²SCAN+U and on the same k-points, another state, with a net moment of 3.0 μB per formula unit, has a gap that is 0.35 eV narrower.", "In its magnetic order, a distortion strains the crystal by up to 0.5% and shifts atoms by up to 0.02 Å, which is averaged out in the structure that is given."]}, "run_times": {"this_property": ["HSE06 single point (28 atoms, 18 k-points, spin-polarised): 6.0 min on 16 vCPUs (AMD EPYC).", "HSE06 DFPT permittivity and Born charges with their ground state (28 atoms, 18 k-points, further k-points of its own for the field's response, spin-polarised): 4.8 min on 32 vCPUs (AMD EPYC).", "Together these used 4.2 vCPU-hours."]}}